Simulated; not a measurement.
{"formula": "Fe3Te3O9(TeO3)", "space_group": "P2_1/c", "property": "relaxed structure and formation energy", "method": {"name": "r²SCAN+U (U = 2.5 eV on Fe)", "program": "our DFT code", "known_error": "On oxides and halides with a U in our tests, it missed measured formation enthalpies by 0.03 eV per atom and volumes by 1% on average. Its competing phases and elements may have used any of our builds. Put on one zero, their energies agreed within 0.13 meV per atom in nine of ten, but about one magnetic run in fifty ended in another state."}, "notes": ["A learned potential took the relaxation's first steps, and DFT finished it. No distortion of lower symmetry was looked for, except any that an order of spins or orbitals brings, so the crystal may be unstable against one.", "The values with spin–orbit coupling rest on a further run, with no atom moved and the spins started along c. All the others leave it out. In our tests on six compounds, our DFT code and VASP differed by 0.01 eV per atom on average in the coupling's effect on the formation energy.", "The hull is built from a list of measured and predicted phases of these elements, in the same method. Most of those were relaxed by a learned potential and then loosely by DFT, which in a few left the potential's cell as it was.", "The energies of the metals with a U, and of O₂, F₂ and Cl₂, each have a shift that is fitted to measured formation enthalpies.", "A label such as Fe1 counts that element's sites, in the structure's order.", "The formation energy is relative to Fe's fitted energy, trigonal Te and O₂'s fitted energy.", "Our list of phases has no other structure of this formula, so none was compared.", "In our tests on oxides, the gap in r²SCAN with a U missed measured ones by 0.5 eV on average, and was about as often too wide as too narrow.", "r²SCAN+U can choose the wrong magnetic order, or give one to a crystal that really has none."], "caution": "Some of these results are doubtful; see the notes after them.", "structure": {"cell": {"a": 9.196, "b": 7.415, "c": 15.847, "beta": 108.14}, "sites": [["Fe", "4e", 0.0771, 0.1235, 0.096], ["Fe", "4e", 0.173, 0.6328, 0.8024], ["Fe", "4e", 0.1831, 0.1307, 0.8056], ["Te", "4e", 0.0504, 0.622, 0.1354], ["Te", "4e", 0.3191, 0.6275, 0.5096], ["Te", "4e", 0.3347, 0.1418, 0.5322], ["Te", "4e", 0.4826, 0.1096, 0.2539], ["O", "4e", 0.0268, 0.6083, 0.6691], ["O", "4e", 0.0395, 0.1576, 0.6727], ["O", "4e", 0.1167, 0.6113, 0.5098], ["O", "4e", 0.1234, 0.1263, 0.5035], ["O", "4e", 0.1399, 0.1169, 0.3356], ["O", "4e", 0.1743, 0.6178, 0.264], ["O", "4e", 0.3019, 0.6835, 0.9268], ["O", "4e", 0.307, 0.071, 0.9327], ["O", "4e", 0.3211, 0.1692, 0.1134], ["O", "4e", 0.345, 0.5746, 0.7553], ["O", "4e", 0.3792, 0.5525, 0.1179], ["O", "4e", 0.3808, 0.2016, 0.79]], "relaxed_in": "r²SCAN+U (U = 2.5 eV on Fe)", "before_relaxation": {"source": "a calculated one from the Materials Project", "space_group": "P2_1/c", "cell": {"a": 9.31, "b": 7.468, "c": 16.134, "beta": 108.49}, "sites": [["Fe", "4e", 0.0771, 0.122, 0.0948], ["Fe", "4e", 0.1738, 0.6318, 0.8027], ["Fe", "4e", 0.183, 0.1302, 0.8069], ["Te", "4e", 0.0508, 0.6204, 0.1362], ["Te", "4e", 0.321, 0.6278, 0.5098], ["Te", "4e", 0.3321, 0.1411, 0.5341], ["Te", "4e", 0.4834, 0.1123, 0.2549], ["O", "4e", 0.0283, 0.606, 0.6708], ["O", "4e", 0.0387, 0.1568, 0.6733], ["O", "4e", 0.1192, 0.611, 0.5112], ["O", "4e", 0.1205, 0.1333, 0.5056], ["O", "4e", 0.1417, 0.1179, 0.3374], ["O", "4e", 0.1776, 0.6183, 0.2633], ["O", "4e", 0.3026, 0.6819, 0.9273], ["O", "4e", 0.3087, 0.0724, 0.9331], ["O", "4e", 0.3241, 0.1664, 0.1154], ["O", "4e", 0.3503, 0.5762, 0.7601], ["O", "4e", 0.3688, 0.5579, 0.1175], ["O", "4e", 0.3813, 0.1984, 0.7911]]}}, "values": {"formation_energy_eV_per_atom": -1.349, "energy_above_hull_meV_per_atom": 9, "band_gap_eV": 1.47, "gap_is_direct": true, "least_direct_gap_eV": 1.47, "density_g_per_cm3": 5.63, "volume_Å3_per_atom": 13.51, "magnetic_order": "antiferromagnetic", "kind_of_order_is_decided_in_this_method": true, "net_moment_μB_per_formula_unit": 0.0, "formation_energy_with_spin_orbit_eV_per_atom": -1.337, "band_gap_with_spin_orbit_eV": 1.46, "dimensions_of_bonding": 3, "is_polar": false, "nearest_neighbours_Å": {"Te–O": 1.86, "Fe–O": 1.95}, "neighbours": {"Fe1": "6 O at 2.03 to 2.48 Å", "Fe2 and Fe3": "6 O at 1.95 to 2.13 Å [FeO₆ octahedron, angles 76 to 99°]", "Te1": "5 O at 1.94 to 2.28 Å", "Te2 and Te3": "3 O at 1.86 to 1.93 Å [TeO₃ trigonal pyramid]", "Te4": "4 O (2 at 1.87, 1 at 2.08 and 1 at 2.30 Å)", "O1 and O2": "3 Fe at 2.10 to 2.20 Å and 1 Te at 2.10 to 2.17 Å", "O3": "1 Te at 1.87 Å and 2 Fe at 2.03 and 2.31 Å", "O4": "2 Te at 1.86 and 2.28 Å and 1 Fe at 2.48 Å", "O5 and O6": "1 Te at 1.94 to 2.00 Å and 2 Fe at 1.95 to 2.00 Å", "O7, O8, O10 and O12": "1 Te at 1.87 to 1.89 Å and 1 Fe at 1.98 to 2.03 Å (Te–O–Fe 135 to 143°)", "O9": "2 Te at 1.93 and 2.30 Å and 1 Fe at 2.20 Å", "O11": "2 Te at 1.93 and 2.08 Å (140° apart)"}, "shortest_distances_of_other_pairs_Å": {"Fe–Fe": 3.19}, "lowest_mixture_of_other_formulas": [{"formula": "Fe2Te4O11", "space_group": "P2_1/c", "share_of_atoms": 0.839, "formation_energy_eV_per_atom": -1.319, "structure_is_from": "the Materials Project"}, {"formula": "Fe2O3", "space_group": "R-3c", "share_of_atoms": 0.148, "formation_energy_eV_per_atom": -1.703, "structure_is_from": "the Materials Project"}, {"formula": "Te", "share_of_atoms": 0.013}], "energy_above_that_mixture_meV_per_atom": 9}, "notes_on_the_results": {"notes": ["Through its 6 O, Fe1 shares edges with 1 Fe and 1 Te, and corners with 4 Fe (Fe–O–Fe 115 to 121°) and 6 Te. Through their 6 O, Fe2 and Fe3 each share edges with 1 Fe and 2 Te, and corners with 4 Fe (Fe–O–Fe 115 to 143°) and 2 Te. Through its 3 to 5 O, each Te shares edges with 0 to 4 Fe, and corners with 0 to 4 Fe and 0 to 3 Te (Te–O–Te 127 to 140°).", "The relaxed crystal is itself among the listed phases, one from the Materials Project, and the Materials Project or the COD lists a sample in its space group.", "Occupations of the d shells' natural orbitals, out of 1 for each spin, with U = 2.5 eV on Fe: Fe1, majority 1.00 × 3, 0.99 × 2 and minority 0.99, 0.10, 0.07, 0.04, 0.03; Fe2, majority 1.00 × 3, 0.99 × 2 and minority 0.26, 0.24, 0.09 × 2, 0.08; Fe3, majority 1.00 × 3, 0.99 × 2 and minority 0.26, 0.25, 0.10, 0.09, 0.08.", "The electrons with a U may settle in several states, and this is the lowest that a search found in this cell.", "The band gap is direct, at a point near k = (0.39, 0, −0.44). The valence bands are as high at the zone-boundary point k = (0.5, 0, 0), to within 0.01 eV. Here k is in the reciprocal axes of the conventional cell."]}, "run_times": {"relaxation_and_ground_state": ["The learned potential PET-OMat, first guess at the structure, which DFT may not use (76 atoms): 13 s on 4 vCPUs (Intel Xeon).", "Our DFT code, r²SCAN+U single point (76 atoms, 12 k-points, spin-polarised): 8.8 min on 4 vCPUs (Intel Xeon 6975P-C).", "Our DFT code, r²SCAN+U single point, 77 runs: from 19 s (76 atoms, 12 k-points, light settings) to 4.4 min (76 atoms, 48 k-points, spin-polarised) on 16 vCPUs, summing to 91 min.", "Our DFT code, r²SCAN+U search for the lowest filling of the orbitals, with its SCF unconverged (76 atoms, 4 k-points, spin-polarised, light settings): 22 min on 4 vCPUs (Intel Xeon 6975P-C).", "Our DFT code, r²SCAN+U relaxation, 4 runs (76 atoms, 12 k-points, spin-polarised): from 2.0 min to 4.3 min (both of those: 7 steps) on 16 vCPUs (AMD EPYC), summing to 14 min.", "Our DFT code, r²SCAN+U search for the lowest filling of the orbitals (76 atoms, 4 k-points, spin-polarised, light settings): 2.7 min on 16 vCPUs (AMD EPYC).", "Our DFT code, r²SCAN+U single point with band energies, 4 runs (76 atoms, spin-polarised): from 70 s (9 k-points, bands at 12 k-points) to 6.2 min (48 k-points, bands at 40 k-points) on 16 vCPUs (AMD EPYC), summing to 19 min.", "Our DFT code, r²SCAN+U+SOC single point with band energies (76 atoms, 9 k-points, bands at 12 k-points): 5.7 min on 16 vCPUs (AMD EPYC).", "Together these used 37 vCPU-hours."]}}